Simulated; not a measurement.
{"formula": "YMg5Rh", "space_group": "Cmcm", "property": "optical response and colour of a metal", "method": {"name": "r²SCAN", "program": "dft", "known_error": "In our tests on 21 metals, its reflectance near 633 nm missed the measured one by 4 percentage points in the median, but by 19 to 28 in copper, TiN and AuAl₂, and in an earlier test by 38 in VN."}, "notes": ["The spectrum is that of independent particles, without local fields or spin–orbit coupling. The free electrons' damping isn't calculated, but taken as 0.1 eV. The transitions between bands are smeared by 0.1 eV, and their lifetimes, which would smooth peaks and dips, are left out.", "A reflectance is a flat surface's at normal incidence, and the colour is that of its mirror reflection in daylight. They and ε are means over polarisations. The film is free-standing and has that mean ε, and the sunlight is AM1.5G. The sphere is far smaller than the wavelength, and a value for a range is a mean over photon energy.", "The lowest plasmon is taken as the first energy at which ε₁ rises through zero with an ε₂ under 2, or under 5 if that zero is sharp. The strongest peak of energy loss can lie far higher. Over 8 eV ε₁ often grazes zero, so the plasmon can be many eV wide, and another zero could have counted. Its energy hasn't been tested against measurement."], "values": {"unscreened_plasma_energy_of_free_electrons_eV": 4.07, "least_unscreened_plasma_energy_over_polarisations_eV": 3.26, "polarisation_of_plasmon_and_onset": "along a", "lowest_plasmon_eV": 11.6, "interband_onset_eV": null, "reflectance_percent": {"450 nm": 64, "550 nm": 64, "633 nm": 68, "650 nm": 68}, "permittivity_at_633_nm": {"ε1": -12, "ε2": 16}, "interband_ε2": {"0.5 eV": 116, "0.75 eV": 77, "1 eV": 49, "1.25 eV": 35, "1.5 eV": 23, "2 eV": 15, "3 eV": 9.4, "5 eV": 3.0}, "plasmonic_quality_−ε1/ε2_at_633_nm": 0.73, "colour_CIELAB": {"L*": 84, "a*": 2, "b*": 1, "C*": 2}, "sunlight_absorbed_by_an_opaque_piece_percent": 28, "daylight_through_a_10_nm_film_percent": 27, "width_of_hyperbolic_range_eV": 0.0, "absorption_of_a_small_sphere_in_water_um2_per_um3": {"400 to 700 nm": 17, "700 to 1350 nm": 3.6}, "mean_interband_ε2_from_800_to_2500_nm": 55}, "structure": {"cell": {"a": 4.267, "b": 10.046, "c": 14.2}, "sites": [["Y", "4c", 0, 0.1132, 0.25], ["Mg", "4a", 0, 0, 0], ["Mg", "8f", 0, 0.2953, 0.5758], ["Mg", "8f", 0, 0.4002, 0.1432], ["Rh", "4c", 0, 0.8197, 0.25]], "relaxed_in": "r²SCAN", "starting_structure": "a guess, made by putting other elements into another crystal's structure, and relaxing or resizing it with learned potentials"}, "ground_state": {"method": "r²SCAN", "program": "dft", "energy_above_hull_meV_per_atom": 0, "magnetic_order": "none"}, "notes_on_the_results": {"notes": ["The free electrons' plasma energy is 4.07 eV (5.2 along a, 3.3 along b and 3.4 along c). The plasmon is given for light polarised along a, where the crystal conducts best. With the transitions between bands, the lowest plasmon lies at 11.60 eV, where that polarisation's ε₁ rises through zero and ε₂, with the free electrons' part, is 0.52.", "For light polarised along a, the ε₂ of the transitions between bands is already over 1 at 0.3 eV, the lowest energy that is looked at, so no onset is given. A clear window, in which it stays under 1 just above the plasmon, is looked for only where the plasmon lies under 5 eV.", "At 633 nm, depending on the polarisation, it reflects 70% along a, 69% along b and 64% along c, a contrast of 6 points.", "The absorption of a small sphere of it in water has no strong, clear peak between 0.5 and 5 eV, but rises to 183 μm² per μm³ by 5 eV. The sphere's plasmon needs ε₁ near −3.5 and a small ε₂."]}, "run_times": {"this_property": ["r²SCAN single point with independent-particle optics (14 atoms, 240 k-points, 120-point k-mesh for the optics, 186 bands, k·p interpolation between the k-points): 51 s on 16 vCPUs (AMD EPYC)."]}}